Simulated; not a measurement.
{"series": "Capture at the levels of Ga_Si–Sc_Si in 4H-SiC", "what_changes": "the charge", "about": "These values are gathered from the members' own records, and the series may have further members that aren't given here. A pair of members is compared in the methods that have both. The methods disagree on it if two put it in opposite orders, each by more than any stated margin, and it's otherwise too close to tell if one is within that margin. Signs are counted likewise. A percentage is null where the mean size is within the margin. Agreement between methods doesn't show that they're right.", "quantities": [{"quantity": "the level above the valence band, in eV", "methods_and_checks": ["DFT, in supercells of 120 to 224 sites, with the screened hybrid HSE06, r²SCAN with 1/ε∞ of exact exchange (DD-r²SCAN), the middle-range hybrid HISS and plain r²SCAN. Each has its own band edges and its own curves, along the line between the two charges' minima. A small v is a vacancy. HSE06's levels passed their lab check, missing 55 measured ones, mostly in Si, Ge and GaN, by 0.13 eV on average (10% of the gap), while HISS's and r²SCAN's failed it. HSE06's differences within a host missed by 0.14 eV, nearly their own mean size, its only three in oxides were about 0.4 eV too shallow, and no gate oxide or silicon nitride was checked."], "members": [{"member": "(0/-1)", "note": "It lies on the hexagonal site of Si and the quasi-cubic site of Si. Its own record has further notes.", "HSE06": 0.34, "DD-r²SCAN": 0.49, "HISS": 0.56, "r²SCAN": 0.13}, {"member": "(-1/-2)", "note": "It lies on the hexagonal site of Si and the quasi-cubic site of Si. Its own record has further notes.", "HSE06": 1.25, "DD-r²SCAN": 1.43, "HISS": 1.53, "r²SCAN": 0.98}], "agreement": {"margin": 0.03, "all methods": {"on_each_member's_sign": {"disagree": 0}, "on_each_pair's_order": {"disagree": 0}}, "DD-r²SCAN against HSE06": {"on_each_member's_sign": {"disagree": 0}, "on_each_pair's_order": {"disagree": 0}, "mean_difference": 0.165, "mean_absolute_difference_as_percent_of_the_mean_size": 20.8, "mean_absolute_difference_in_changes_between_members_as_percent_of_their_mean_size": 3.3}, "HISS against HSE06": {"on_each_member's_sign": {"disagree": 0}, "on_each_pair's_order": {"disagree": 0}, "mean_difference": 0.25, "mean_absolute_difference_as_percent_of_the_mean_size": 31.4, "mean_absolute_difference_in_changes_between_members_as_percent_of_their_mean_size": 6.6}, "r²SCAN against HSE06": {"on_each_member's_sign": {"disagree": 0}, "on_each_pair's_order": {"disagree": 0}, "mean_difference": -0.24, "mean_absolute_difference_as_percent_of_the_mean_size": 30.2, "mean_absolute_difference_in_changes_between_members_as_percent_of_their_mean_size": 6.6}}}, {"quantity": "the mean of the two charges' relaxation energies, in eV", "methods_and_checks": ["DFT, in supercells of 120 to 224 sites, with the screened hybrid HSE06, r²SCAN with 1/ε∞ of exact exchange (DD-r²SCAN), the middle-range hybrid HISS and plain r²SCAN. Each has its own band edges and its own curves, along the line between the two charges' minima. A small v is a vacancy. These missed their lab check: 20 in HSE06, mostly in GaN, were too large by 0.17 eV on average (53% of their mean), as an offset and not a factor, though changes within a host were good to 28%."], "members": [{"member": "(0/-1)", "note": "It lies on the hexagonal site of Si and the quasi-cubic site of Si. Its own record has further notes. HSE06's and DD-r²SCAN's rest on an extended curve. In HSE06, DD-r²SCAN and HISS Ga_Si–Sc_Si(-1) changes its electronic state on the way to the conduction band, probably as its remaining hole hops to the carrier's atom.", "HSE06": 0.35, "DD-r²SCAN": 0.39, "HISS": 0.48, "r²SCAN": 0.11}, {"member": "(-1/-2)", "note": "It lies on the hexagonal site of Si and the quasi-cubic site of Si. Its own record has further notes.", "HSE06": 0.42, "DD-r²SCAN": 0.44, "r²SCAN": 0.34}]}, {"quantity": "the classical barrier to capturing a hole, in eV, where the level is in the gap and the curves give one under 2.5", "methods_and_checks": ["DFT, in supercells of 120 to 224 sites, with the screened hybrid HSE06, r²SCAN with 1/ε∞ of exact exchange (DD-r²SCAN), the middle-range hybrid HISS and plain r²SCAN. Each has its own band edges and its own curves, along the line between the two charges' minima. A small v is a vacancy. These missed their lab check: half of 16 in HSE06 were 0.12 to 2.3 eV where the measured activation energy is under 0.09, so a high one doesn't show that the real capture is slow."], "members": [{"member": "(0/-1)", "note": "It lies on the hexagonal site of Si and the quasi-cubic site of Si. Its own record has further notes. HSE06's, DD-r²SCAN's, HISS's and r²SCAN's rest on an extended curve.", "HSE06": 0.0, "DD-r²SCAN": 0.02, "HISS": 0.01, "r²SCAN": 0.0}, {"member": "(-1/-2)", "note": "It lies on the hexagonal site of Si and the quasi-cubic site of Si. Its own record has further notes. HSE06's is 0.6 to 0.9, by where the extension begins. HISS's and r²SCAN's rest on an extended curve."}]}]}